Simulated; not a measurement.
{"film": "amorphous SiO₂ with one OH group to six Si", "guest": "Rh", "method": "Plane-wave PAW DFT in our DFT code, at Γ, in fixed periodic cells with one added atom of the guest. Many starts were proposed by a learned potential, and r²SCAN found every structure here, with a cutoff of 330 eV, coarse grids and a held total spin. Energies are single points at those structures, with a free spin and the program's search for lower electronic states, in r²SCAN, r²SCAN+rVV10 and PBEsol at 570 eV, and in HSE06 and DD-PBE0 at 510 eV. (The cutoffs are smooth, and the program's warnings quote their upper ends, 10% higher.) Another method may prefer another site, spin or path than r²SCAN's. DD-PBE0 is PBE0 with 1/ε∞ of exact exchange, here 0.47. A full shell with a wide gap was tested for a magnetic state only in r²SCAN. There is no spin–orbit coupling, and no thermal or zero-point term. A cell's highest filled and lowest empty Kohn–Sham levels are given where they lie at the guest, shifted for its images, which can put them outside the gap.", "cells": "The film is modelled by 5 periodic cells, with no surface, which were chosen from 12 for a low energy and a wide gap. Each was built from chosen groups, with no dangling bond, by Wooten, Winer and Weaire's bond switching on our own rough springs, at a chosen 2.15 g/cm³, so its chemistry is assumed, and a deposited film has more defects. The learned potential PET-MAD-S 1.6 then relaxed each, with or without a brief anneal, and kept whichever of 60 or more local disturbances lowered it, and r²SCAN+rVV10 relaxed it to zero stress. This record uses 3 of them.", "check_against_measurements": "We found no measured energy of solution or charge level to check these against. Ten ions' bonds in silica, two silicate glasses and As₂Se₃ were a mean of 3.7% from those in X-ray absorption, and mostly too long, which missed our mark of 3%. The measured ions have compensating charges nearby, which these lack, and six are in a glass of another composition.", "known_errors": "Cells scatter by a median 0.14 eV, and in 10 trials another seed's first search moved the stablest energy by a mean of 0.15 eV (each about 6% of a typical one), and at worst by 0.65 eV. In cells four times as large, 9 energies at charge +1 moved by a mean of 0.02 eV (about 1%), 16 at +2 by 0.10 eV (2%), and 10 at higher charges by 0.25 eV (5%), and at worst by 0.53 eV. About a tenth of charged sites have a potential that is centred away from the guest, and can be further off. VASP's r²SCAN, at the same structures, differed from 21 energies of solution by a mean of 0.04 eV (1.5%). A search twice as hard found a site over 0.1 eV lower for 16 of 81 charges, and ended that much higher for 3. Real films have rarer and deeper sites, and other defects, than a few small cells do, and their density may differ.", "film_alone": {"atoms_in_a_cell": {"Si": 36, "O": 75, "H": 6}, "density_g_per_cm3": 2.2, "r²SCAN_permittivity_at_Γ_as_a_median_of_three_cells": {"static": 3.94, "optical": 2.13}, "gap_at_Γ_eV": {"r²SCAN": 6.36, "r²SCAN+rVV10": 6.23, "PBEsol": 5.64, "HSE06": 7.5, "DD-PBE0": 10.59}}, "definitions": "An energy of solution is that of moving one atom from its own crystal (fcc Rh, relaxed in each semilocal method on a dense mesh), or from the vacuum, to the lowest site found in a cell. Any electrons go to or from the middle of that method's gap. A real contact sets another Fermi level, and each eV higher adds the charge × 1 eV, so a negative energy needn't mean that the metal dissolves. A charge is the whole cell's, and needn't be the guest's oxidation state. Its images are corrected by Kumagai and Oba's scheme. Charges from −1 to +3 were tried. A learned potential relaxed over 100 starts in a cell, in its voids and its bonds, and at each charge r²SCAN relaxed the lowest few and some others. The guest replaces no atom, so a slow reaction with the film could end lower. A charge has values only if r²SCAN leaves no loose electron, hole or spin in the film in at least half of the cells, though the film's own bonds may take up or give a pair of electrons. A level under 0 or over the gap lies in a band. Two of the film's atoms count as bonded up to 0.33 Å over their covalent radii's sum, unless both are Si, Ge, B or P and they share two or more N, O or C neighbours. A bond is listed as broken or made only if their distance also changes by over 0.5 Å, and a metal's contacts with metals, Si or Ge aren't listed.", "stablest_charge_at_mid-gap": {"r²SCAN": "+1", "r²SCAN+rVV10": "+1", "PBEsol": "0", "HSE06": "+1", "DD-PBE0": "+1"}, "its_mean_energy_of_solution_eV": {"from_its_crystal": {"r²SCAN": 3.17, "r²SCAN+rVV10": 3.15, "PBEsol": 3.89}, "from_the_free_atom": {"r²SCAN": -2.24, "r²SCAN+rVV10": -2.63, "PBEsol": -2.78, "HSE06": -2.08, "DD-PBE0": -2.55}}, "references'_moments_μB": {"the_free_atom": 3.0}, "mean_charge_levels_over_the_valence_edge_eV": {"r²SCAN": {"+3/+2": -1.14, "+2/+1": 1.02, "+1/0": 3.21, "0/−1": 4.52}, "r²SCAN+rVV10": {"+3/+2": -1.12, "+2/+1": 1.04, "+1/0": 3.17, "0/−1": 4.55}, "PBEsol": {"+3/+2": -0.76, "+2/+1": 1.01, "+1/0": 2.4, "0/−1": 3.59}, "HSE06": {"+3/+2": -0.51, "+2/+1": 1.86, "+1/0": 4.36, "0/−1": 5.45}, "DD-PBE0": {"+3/+2": 0.69, "+2/+1": 3.72, "+1/0": 6.69, "0/−1": 7.95}}, "methods_agree_on": {"the_stablest_charge": false, "the_sign_from_its_crystal": true, "the_sign_from_the_free_atom": true}, "by_charge": {"−1": {"mean_from_its_crystal_eV": {"r²SCAN": 4.54, "r²SCAN+rVV10": 4.63, "PBEsol": 4.66}, "mean_from_the_free_atom_eV": {"r²SCAN+rVV10": -1.15, "PBEsol": -2.01, "HSE06": 0.24, "DD-PBE0": 1.5}, "r²SCAN_lowest_sites": {"cell 1": {"from_its_crystal_eV": 4.79, "charge_correction_in_that_eV": 0.38, "film's_bonds_changed": {"broken": {"Si–O": 3, "O–H": 1}, "made": {"Si–O": 1, "O–H": 1}}, "neighbours_Å": "O 2.01, O 2.03, Si 2.21, Si 2.23", "guest's_Bader_charge_e": -0.58, "cell's_moment_μB": 0, "highest_filled_level": {"over_the_film's_valence_edge_eV": 3.96, "share_on_the_guest": 0.59}, "lowest_empty_level": {"over_the_film's_valence_edge_eV": 6.59, "share_on_the_guest": 0.41}, "atoms_within_3.6_Å_of_the_guest_xyz": "O -1.89 0.69 0.01; O 1.96 -0.21 0.47; Si 0.61 1.53 -1.47; Si 0.06 -1.96 -1.06; H 2.44 -0.83 -0.09; H 2.31 1.31 -0.26; O -0.54 -2.95 0.14; O 2.03 2.06 -0.86; O -0.36 2.87 -1.55; O 0.75 -2.20 2.33; O 0.23 0.19 3.28; O 1.59 -2.56 -1.35; O 0.79 1.10 -3.03; Si -3.21 0.52 -0.80; O -0.81 -2.33 -2.41; O 1.82 2.15 2.21"}, "cell 3": {"from_its_crystal_eV": 4.48, "charge_correction_in_that_eV": 0.42, "film's_bonds_changed": {"broken": {"O–H": 1}}, "neighbours_Å": "H 1.51, O 1.97, O 2.06, Si 2.23, O 2.41", "guest's_Bader_charge_e": -0.01, "cell's_moment_μB": 0, "highest_filled_level": {"over_the_film's_valence_edge_eV": 4.21, "share_on_the_guest": 0.75}, "atoms_within_3.6_Å_of_the_guest_xyz": "H 0.48 -1.35 0.50; O 1.53 0.01 -1.24; O -1.61 0.09 1.29; Si -1.74 -1.39 0.11; O -0.57 2.31 -0.38; Si -1.03 0.83 2.58; Si 2.99 -0.36 -0.79; O -1.59 -2.36 -1.25; O -1.25 1.24 -2.60; Si -1.78 2.23 -1.45; O -0.38 2.29 2.22; Si -0.07 3.17 0.91; O -1.69 -2.55 1.31; O 3.19 -0.83 0.78; O 0.06 0.01 3.44; O -3.33 -0.92 -0.18"}}}, "0": {"mean_from_its_crystal_eV": {"r²SCAN": 3.2, "r²SCAN+rVV10": 3.2, "PBEsol": 3.89}, "mean_from_the_free_atom_eV": {"r²SCAN": -2.2, "r²SCAN+rVV10": -2.59, "PBEsol": -2.78, "HSE06": -1.46, "DD-PBE0": -1.16}, "r²SCAN_lowest_sites": {"cell 1": {"from_its_crystal_eV": 3.3, "film's_bonds_changed": {"broken": {"O–H": 1}}, "neighbours_Å": "H 1.52, O 2.00, O 2.22, O 2.44, O 2.54", "guest's_Bader_charge_e": 0.67, "cell's_moment_μB": 1.0, "guest's_Hirshfeld_moment_μB": 0.87, "highest_filled_level": {"over_the_film's_valence_edge_eV": 3.35, "share_on_the_guest": 0.72}, "lowest_empty_level": {"over_the_film's_valence_edge_eV": 5.43, "share_on_the_guest": 0.71}}, "cell 3": {"from_its_crystal_eV": 3.14, "film's_bonds_changed": {"broken": {"O–H": 1}, "made": {"Si–O": 1}}, "neighbours_Å": "H 1.53, O 2.08, O 2.25, O 2.29", "guest's_Bader_charge_e": 0.71, "cell's_moment_μB": 1.0, "guest's_Hirshfeld_moment_μB": 0.92, "highest_filled_level": {"over_the_film's_valence_edge_eV": 2.18, "share_on_the_guest": 0.81}, "lowest_empty_level": {"over_the_film's_valence_edge_eV": 4.05, "share_on_the_guest": 0.8}, "atoms_within_3.6_Å_of_the_guest_xyz": "H 0.92 -1.22 -0.07; O 1.01 1.31 -1.27; O -1.53 -1.36 0.92; O -1.00 2.03 -0.36; O 0.93 0.67 2.51; Si -0.56 2.17 -1.99; O -1.12 0.80 -2.71; Si -2.49 -1.82 -0.36; O -2.85 -0.50 -1.22; Si 2.54 1.06 -1.76; Si 0.64 2.27 2.44; Si -1.96 -1.31 2.53; O -0.94 2.54 2.15; Si -1.62 3.02 0.75; O -1.64 -2.81 -1.33; O 1.54 2.91 1.26; O 2.60 -0.42 -2.40"}}}, "+1": {"mean_from_its_crystal_eV": {"r²SCAN": 3.17, "r²SCAN+rVV10": 3.15, "PBEsol": 4.31}, "mean_from_the_free_atom_eV": {"r²SCAN": -2.24, "r²SCAN+rVV10": -2.63, "PBEsol": -2.36, "HSE06": -2.08, "DD-PBE0": -2.55}, "r²SCAN_lowest_sites": {"cell 1": {"from_its_crystal_eV": 3.18, "charge_correction_in_that_eV": 0.38, "film's_bonds_changed": "none", "neighbours_Å": "O 2.27, O 2.41, O 2.42, O 2.43", "guest's_Bader_charge_e": 0.73, "cell's_moment_μB": 2.0, "guest's_Hirshfeld_moment_μB": 1.8, "highest_filled_level": {"over_the_film's_valence_edge_eV": 1.75, "share_on_the_guest": 0.91}, "lowest_empty_level": {"over_the_film's_valence_edge_eV": 3.96, "share_on_the_guest": 0.87}, "atoms_within_3.6_Å_of_the_guest_xyz": "O -0.87 2.06 -0.40; O 2.01 0.42 -1.26; O -0.78 -1.41 -1.81; O 0.78 -2.30 0.08; H -1.03 2.53 0.45; Si -0.48 -2.72 -0.89; H -0.35 -1.21 -2.65; O -2.14 -0.90 1.82; O 2.22 1.84 0.95; Si 2.51 1.84 -0.62; O -2.82 0.71 -1.32; Si -2.06 2.11 -1.52; O 1.30 0.73 2.99; O -1.74 -2.91 0.08; Si 3.03 -0.85 -1.56; Si 2.32 -2.70 0.47"}, "cell 2": {"charge_correction_in_that_eV": 0.4, "film's_bonds_changed": "none", "neighbours_Å": "O 2.29, O 2.30, O 2.51, O 2.60", "guest's_Bader_charge_e": 0.76, "cell's_moment_μB": 2.0, "guest's_Hirshfeld_moment_μB": 1.83, "highest_filled_level": {"over_the_film's_valence_edge_eV": 1.74, "share_on_the_guest": 0.89}, "lowest_empty_level": {"over_the_film's_valence_edge_eV": 3.5, "share_on_the_guest": 0.89}}, "cell 3": {"from_its_crystal_eV": 3.11, "charge_correction_in_that_eV": 0.4, "film's_bonds_changed": "none", "neighbours_Å": "O 2.27, O 2.30, O 2.39, O 2.63", "guest's_Bader_charge_e": 0.75, "cell's_moment_μB": 2.0, "guest's_Hirshfeld_moment_μB": 1.82, "highest_filled_level": {"over_the_film's_valence_edge_eV": 1.71, "share_on_the_guest": 0.88}, "lowest_empty_level": {"over_the_film's_valence_edge_eV": 3.79, "share_on_the_guest": 0.88}, "atoms_within_3.6_Å_of_the_guest_xyz": "O 0.92 -1.91 -0.79; O -0.62 2.19 -0.29; O 1.76 0.36 1.57; O -1.56 -0.85 1.94; O 1.98 -0.01 -2.13; H 0.97 -2.75 -0.31; Si 2.40 -1.34 -1.28; H 1.72 1.00 2.29; Si -1.59 2.37 -1.63; O -2.10 -2.54 -0.17; Si -1.86 -2.40 1.42; Si 2.84 -0.89 1.58; Si 0.26 3.34 0.53; O 3.29 -1.05 0.03; O -2.87 1.44 -1.37"}}}, "+2": {"mean_from_its_crystal_eV": {"r²SCAN": 5.33, "r²SCAN+rVV10": 5.23, "PBEsol": 6.12}, "mean_from_the_free_atom_eV": {"r²SCAN": -0.08, "r²SCAN+rVV10": -0.56, "PBEsol": -0.55, "HSE06": -0.19, "DD-PBE0": -0.98}, "r²SCAN_lowest_sites": {"cell 1": {"from_its_crystal_eV": 5.05, "charge_correction_in_that_eV": 1.57, "film's_bonds_changed": "none", "neighbours_Å": "O 2.05, O 2.06, O 2.10, O 2.11, O 2.60, O 2.62", "guest's_Bader_charge_e": 1.18, "cell's_moment_μB": 1.0, "guest's_Hirshfeld_moment_μB": 0.88, "highest_filled_level": {"over_the_film's_valence_edge_eV": -0.64, "share_on_the_guest": 0.79}, "lowest_empty_level": {"over_the_film's_valence_edge_eV": 1.5, "share_on_the_guest": 0.66}, "atoms_within_3.6_Å_of_the_guest_xyz": "O 1.71 -0.62 0.94; O 1.03 -0.56 -1.69; O -1.76 0.71 -0.90; O -1.17 0.95 1.47; O -0.88 -2.43 0.23; O 1.52 1.94 0.88; H 1.71 0.05 -2.00; Si -2.55 0.97 0.56; H -1.13 1.20 2.43; Si 2.32 0.77 1.66; H -1.27 -2.62 -0.64; O -1.27 -1.45 -2.41; Si -2.15 -0.08 -2.33; Si 0.30 -1.58 -2.82; Si 2.69 -1.93 0.52; O -3.29 -0.40 0.87"}, "cell 2": {"charge_correction_in_that_eV": 1.59, "film's_bonds_changed": "none", "neighbours_Å": "O 2.25, O 2.26, O 2.29, O 2.31, O 2.53, O 2.60", "guest's_Bader_charge_e": 1.3, "cell's_moment_μB": 3.0, "guest's_Hirshfeld_moment_μB": 2.46, "highest_filled_level": {"over_the_film's_valence_edge_eV": -1.34, "share_on_the_guest": 0.75}, "lowest_empty_level": {"over_the_film's_valence_edge_eV": 0.21, "share_on_the_guest": 0.82}, "atoms_within_3.6_Å_of_the_guest_xyz": "O 0.21 1.51 -1.65; O -2.22 -0.36 -0.23; O 0.19 1.82 1.37; O 1.81 -1.39 -0.33; O -1.21 -1.11 1.93; O 0.27 -1.35 -2.20; O 2.22 1.58 -0.18; H -0.35 1.47 -2.44; H 2.61 -1.46 0.22; Si 1.87 1.58 -1.76; Si 1.89 -1.27 -2.00; Si -2.66 -1.20 1.14; Si 1.70 2.50 1.06; Si -1.24 2.66 1.69; Si -2.96 0.09 -1.66; O 2.38 0.20 -2.42; O -1.76 3.10 0.24"}, "cell 3": {"from_its_crystal_eV": 5.52, "charge_correction_in_that_eV": 1.65, "film's_bonds_changed": "none", "neighbours_Å": "O 2.17, O 2.20, O 2.21, O 2.25", "guest's_Bader_charge_e": 1.29, "cell's_moment_μB": 3.0, "guest's_Hirshfeld_moment_μB": 2.48, "lowest_empty_level": {"over_the_film's_valence_edge_eV": -0.06, "share_on_the_guest": 0.8}, "atoms_within_3.6_Å_of_the_guest_xyz": "O -0.45 1.94 -0.86; O 1.86 0.19 1.16; O -1.38 -1.04 1.38; O 0.90 -1.67 -1.20; H 0.79 -2.56 -0.81; H 1.92 0.86 1.86; O 0.48 2.71 1.50; Si 0.40 3.17 -0.05; Si -1.75 -2.63 0.88; Si -0.97 -0.86 3.03; Si 2.46 -1.37 -1.79; Si 2.98 -1.07 1.09; Si -1.45 2.14 -2.23; O 2.18 -0.02 -2.65; O -1.97 -2.75 -0.70; O -0.63 0.66 3.36; O -2.71 1.19 -1.94; O 2.15 -2.39 1.48; O 3.37 -1.16 -0.48"}}}, "+3": {"mean_from_its_crystal_eV": {"r²SCAN": 9.65, "r²SCAN+rVV10": 9.48, "PBEsol": 9.7}, "mean_from_the_free_atom_eV": {"r²SCAN": 4.24, "r²SCAN+rVV10": 3.69, "PBEsol": 3.03, "HSE06": 4.08, "DD-PBE0": 3.63}, "r²SCAN_lowest_sites": {"cell 1": {"from_its_crystal_eV": 9.25, "charge_correction_in_that_eV": 3.52, "film's_bonds_changed": "none", "neighbours_Å": "O 2.00, O 2.05, O 2.07, O 2.07, O 2.15, O 2.29", "guest's_Bader_charge_e": 1.5, "cell's_moment_μB": 0, "lowest_empty_level": {"over_the_film's_valence_edge_eV": -1.14, "share_on_the_guest": 0.64}, "atoms_within_3.6_Å_of_the_guest_xyz": "O 1.67 -0.63 0.91; O 1.00 -0.43 -1.74; O -1.24 0.78 1.46; O -1.69 0.74 -0.94; O -0.76 -2.01 0.04; O 1.20 1.86 0.59; H -1.15 -2.14 -0.85; H 1.69 0.20 -2.00; Si 2.21 0.86 1.49; Si -2.57 1.06 0.48; H -1.13 1.16 2.38; O -1.25 -1.32 -2.51; Si -2.16 0.03 -2.42; Si 0.31 -1.43 -2.96; Si 2.69 -1.92 0.40; O -3.43 -0.23 0.69"}, "cell 2": {"charge_correction_in_that_eV": 3.48, "film's_bonds_changed": {"broken": {"Si–O": 1}, "made": {"Si–O": 1}}, "neighbours_Å": "O 1.85, O 2.08, O 2.14, O 2.15, O 2.39", "guest's_Bader_charge_e": 1.46, "cell's_moment_μB": 2.0, "guest's_Hirshfeld_moment_μB": 1.45, "highest_filled_level": {"over_the_film's_valence_edge_eV": -2.03, "share_on_the_guest": 0.62}, "lowest_empty_level": {"over_the_film's_valence_edge_eV": -0.89, "share_on_the_guest": 0.62}, "atoms_within_3.6_Å_of_the_guest_xyz": "O 1.20 0.84 1.13; O 0.59 1.34 -1.48; O -1.95 -0.53 -0.70; O -1.03 -1.17 1.47; O 1.81 -1.39 -0.71; H 0.21 2.21 -1.24; Si -2.49 -1.32 0.68; H 2.58 -1.49 -0.12; O 0.44 -1.46 -2.74; Si 2.30 2.04 0.70; Si 2.23 1.46 -2.00; Si 1.99 -1.36 -2.37; O -1.64 3.05 -0.20; Si -2.74 -0.05 -2.14; O 3.08 1.53 -0.63; O -2.33 1.74 1.96; Si -0.64 -1.80 2.99"}, "cell 3": {"from_its_crystal_eV": 9.98, "charge_correction_in_that_eV": 3.44, "film's_bonds_changed": {"broken": {"O–H": 1}, "made": {"O–H": 1}}, "neighbours_Å": "O 1.87, O 2.01, O 2.05, O 2.38", "guest's_Bader_charge_e": 1.47, "cell's_moment_μB": 2.0, "guest's_Hirshfeld_moment_μB": 1.48, "lowest_empty_level": {"over_the_film's_valence_edge_eV": -1.33, "share_on_the_guest": 0.57}, "atoms_within_3.6_Å_of_the_guest_xyz": "O 0.86 -1.18 -1.17; O -0.02 1.78 -0.95; O -0.94 -1.22 1.35; O 1.94 0.01 1.38; H 2.05 0.70 2.06; O 0.79 2.63 1.46; Si 0.84 3.02 -0.10; Si 2.45 -1.11 -1.73; O -2.28 0.99 -2.03; Si -0.57 -0.98 3.05; Si -1.05 1.96 -2.37; Si -1.39 -2.83 0.89; O -0.29 0.57 3.27; O -1.51 -2.95 -0.69; Si 3.13 -1.12 1.14"}}}}, "doubts": ["Some of these results are doubtful; see the notes after them."], "notes_on_the_results": {"doubts": ["At charge −1 in cell 1, the film ends 0.28 eV lower in r²SCAN once the guest is taken out again, and that gain isn't counted."]}, "run_times": ["the guest's starting places, by geometry alone, 3 runs: 16 to 17 s each on 4 vCPUs (Intel Xeon).", "relaxations with a learned potential, and not DFT, 30 runs (118 atoms): 5 to 33 s each on one shared H100.", "relaxations at each charge, in r²SCAN at the searches' cutoff, in our DFT code, 3 runs (118 atoms): 257 to 328 s each on one H100.", "single points in r²SCAN, then r²SCAN+rVV10, then PBEsol, with the search for lower states, in our DFT code, 18 runs (117 to 118 atoms): 43 to 632 s each on 8 vCPUs (AMD EPYC, AMD EPYC 9755, Intel Xeon).", "single points in HSE06, then DD-PBE0, with the search for lower states, in our DFT code, 3 runs (117 atoms): 13 to 15 s each on one H200.", "relaxations at each charge, in r²SCAN at the searches' cutoff, in our DFT code, 2 runs (118 atoms): 1,496 to 1,847 s each on 4 vCPUs (Intel Xeon).", "single points in HSE06, then DD-PBE0, with the search for lower states, in our DFT code, 15 runs (118 atoms): 26 to 52 s each on one H100.", "relaxations of the film with the guest taken out, in r²SCAN at the searches' cutoff, in our DFT code, 3 runs (117 atoms): 402 to 897 s each on 4 vCPUs (AMD EPYC 9755, Intel Xeon).", "single points in r²SCAN, with the search for lower states, in our DFT code, 2 runs (117 atoms): 132 to 210 s each on 8 vCPUs (AMD EPYC 9755).", "the free atom in r²SCAN, in our DFT code (1 atoms): 34 s on 8 vCPUs (AMD EPYC).", "the free atom in r²SCAN+rVV10, in our DFT code (1 atoms): 91 s on 8 vCPUs (Intel Xeon).", "the free atom in PBEsol, in our DFT code (1 atoms): 21 s on 8 vCPUs (AMD EPYC).", "the free atom in HSE06, in our DFT code (1 atoms): 59 s on 8 vCPUs (Intel Xeon).", "the free atom in DD-PBE0, in our DFT code (1 atoms): 75 s on 8 vCPUs (AMD EPYC).", "the guest's own crystal, relaxed in r²SCAN, in our DFT code (1 atoms): 12 s on 8 vCPUs (AMD EPYC).", "the guest's own crystal, relaxed in r²SCAN+rVV10, in our DFT code (1 atoms): 25 s on 8 vCPUs (Intel Xeon).", "the guest's own crystal, relaxed in PBEsol, in our DFT code (1 atoms): 13 s on 8 vCPUs (AMD EPYC)."]}